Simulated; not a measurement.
{"formula": "Cs2MnP4O12", "space_group": "P2_1/c", "property": "a calculation that gave no result", "of": {"calculation": "magnetocrystalline anisotropy", "settings": {"functional": "r2SCAN", "self-consistent": false}}, "method": {"name": "magnetocrystalline anisotropy, for the crystal as relaxed in r²SCAN+U (U = 1.7 eV on Mn)", "program": "dft"}, "notes": ["The remaining notes are on the crystal's structure and ground state.", "In our tests on oxides of divalent Mn or Ni, the gap in r²SCAN with a U was mostly too narrow, by up to 1.8 eV.", "r²SCAN+U can choose the wrong magnetic order, or give one to a crystal that really has none."], "structure": {"cell": {"a": 7.996, "b": 13.307, "c": 12.618, "beta": 116.21}, "sites": [["Cs", "4e", 0.0606, 0.1216, 0.1353], ["Cs", "4e", 0.429, 0.1254, 0.8431], ["Mn", "4e", 0.2465, 0.1448, 0.4865], ["P", "4e", 0.0831, 0.5922, 0.9132], ["P", "4e", 0.1088, 0.6876, 0.7034], ["P", "4e", 0.4273, 0.6738, 0.331], ["P", "4e", 0.4466, 0.574, 0.1215], ["O", "4e", 0.0596, 0.2461, 0.3466], ["O", "4e", 0.0867, 0.0155, 0.3828], ["O", "4e", 0.0931, 0.1366, 0.5938], ["O", "4e", 0.1149, 0.5977, 0.6364], ["O", "4e", 0.1536, 0.6619, 0.8378], ["O", "4e", 0.2413, 0.6171, 0.0427], ["O", "4e", 0.2932, 0.7482, 0.229], ["O", "4e", 0.3339, 0.6231, 0.3946], ["O", "4e", 0.392, 0.2274, 0.1004], ["O", "4e", 0.4147, 0.1429, 0.3899], ["O", "4e", 0.4525, 0.0362, 0.6046], ["O", "4e", 0.4623, 0.5885, 0.2519]], "relaxed_in": "r²SCAN+U (U = 1.7 eV on Mn)", "starting_structure": "a measured one from the Crystallography Open Database"}, "ground_state": {"method": "r²SCAN+U", "program": "dft", "energy_above_hull_meV_per_atom": 0, "magnetic_order": "antiferromagnetic"}, "notes_on_the_results": {"notes": ["The anisotropy is not settled, since the spins' response to spin–orbit coupling comes out unstable. An unstable response may be the method's fault, or the calculated collinear order may be no minimum."]}, "run_times": {"this_calculation": ["r²SCAN single point with force-theorem magnetic anisotropy, stopped by an error, 3 runs (76 atoms, 12 k-points, spin-polarised): 12 to 16 min each on 16 vCPUs (AMD EPYC), summing to 41 min."]}}